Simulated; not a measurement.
{"formula": "Ba2HTeF", "space_group": "I-4m2", "property": "Bader charges", "method": {"name": "r²SCAN+rVV10, with Bader's analysis of the density", "program": "our DFT code", "known_error": "In our tests on over 100 crystals, our DFT code's and VASP's mean charges of an element differed by 0.01 e in the median, and by about 0.3 e at most, in perchlorates, where our DFT code's match a calculation with all the electrons."}, "notes": ["A Bader charge is not an oxidation state: in a salt it's usually smaller, and in an alloy it also counts how the atoms share the space.", "Our own script averages the atoms' charges, and gives any maximum of the density on a bond between two like atoms of a non-metal or metalloid to those atoms.", "The values leave out spin–orbit coupling.", "The remaining notes are on the crystal's structure and ground state.", "The gap in r²SCAN+rVV10 is typically 20 to 30% too narrow, by our tests.", "With spin–orbit coupling a gap in r²SCAN+rVV10 is usually too narrow, so it needn't be nearer the real one than the gap without."], "structure": {"cell": {"a": 4.375, "c": 13.754}, "sites": [["Ba", "4e", 0, 0, 0.3572], ["H", "2c", 0, 0.5, 0.25], ["Te", "2a", 0, 0, 0], ["F", "2d", 0, 0.5, 0.75]], "relaxed_in": "r²SCAN+rVV10", "starting_structure": "a calculated one from the Alexandria database"}, "values": {"mean_charges_e": {"Ba": 1.48, "H": -0.71, "Te": -1.39, "F": -0.86}, "mean_basin_volumes_Å3": {"Ba": 26.7, "H": 13.0, "Te": 49.8, "F": 15.4}}, "ground_state": {"method": "r²SCAN+rVV10", "program": "our DFT code", "energy_above_hull_meV_per_atom": 0, "magnetic_order": "none"}, "run_times": {"this_property": ["Our DFT code, r²SCAN+rVV10 single point with Bader charges (5 atoms, 288 k-points): 8 s on 4 vCPUs (AMD EPYC)."]}}